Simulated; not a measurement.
{"formula": "CeCo12B6", "space_group": "R-3m", "property": "magnetocrystalline anisotropy and orbital moments", "method": {"name": "r²SCAN with spin–orbit coupling, in the projected form, by second variation, summed by tetrahedra, without the spins' canting", "program": "dft", "known_error": "On 20 ferromagnetic metals in our tests, given their measured structures and orders, it had the measured easy direction for 16 and the anisotropy constant within a factor of two for 10, but another order can reverse its sign. r²SCAN has no unique form for spins that can tilt. On 60 random magnets with small cells, in the DFT code but with smearing, older PAW data and coarser k-meshes, the spin–orbit part in its multicollinear form, which we trust less, differed from the projected form's by a median of 21%, and had the other sign for 6."}, "notes": ["The anisotropy is for 0 K, and includes the dipolar energy. We haven't tested the orbital moments against measurements.", "The remaining notes are on the crystal's structure and ground state.", "r²SCAN leaves the 4f electron of trivalent Ce at the Fermi level, which can make an insulator a metal. A partly filled 4f shell has several states in r²SCAN, and a calculation can end in one that is up to 0.1 eV per atom above the lowest.", "r²SCAN can give a metal moments that are too large, or that the real one lacks, and can choose the wrong order."], "structure": {"cell": {"a": 9.389, "c": 7.341}, "sites": [["Ce", "3a", 0, 0, 0], ["Co", "18g", 0.366, 0, 0.5], ["Co", "18h", 0.0908, 0.9092, 0.3667], ["B", "18h", 0.1478, 0.8522, 0.6226]], "relaxed_in": "r²SCAN", "starting_structure": "a calculated one from the Materials Project"}, "values": {"anisotropy_constant_MJ_per_m3": -0.94, "anisotropy_energy_meV_per_magnetic_atom": -0.16, "easy_plane_at_right_angles_to": "c", "direction_is_clear_of_the_k_point_error": true, "field_that_turns_it_out_of_the_plane_T": 4.3, "spin_magnetisation_T": 0.56, "orbital_moments_μB": {"spins along c": {"Ce": -0.266, "Co1": 0.017, "Co2": 0.051}, "spins along a": {"Ce": -0.292, "Co1": 0.013, "Co2": 0.06}}}, "measured": ["Measured: saturation moment per atom 0.237 μB (SrNi12B6 type, 77 K).", "Measured: saturation moment per atom 0.284 μB (4 K, at 2 T).", "Measured: saturation moment per atom 0.284 μB (SrNi12B6 type, 4.2 K)."], "ground_state": {"method": "r²SCAN", "program": "dft", "energy_above_hull_meV_per_atom": 0, "magnetic_order": "ferrimagnetic"}, "notes_on_the_results": {"notes": ["In the calculated order, spins are parallel out to 2.56 Å, and opposed in all of the Ce–Co2 pairs at 3.07 Å and in none of the Co2–Co2 pairs at 3.54 Å. That leaves out the Co atoms with smaller moments. An element's sites are numbered as they come in the structure. The real crystal's pattern can be another.", "Spin–orbit coupling is added to the collinear state by second variation. In r²SCAN the spin moments within atomic spheres are Ce −0.81, Co1 0.50, Co2 1.37, B −0.07 μB. The magnetic atoms are taken to be those of Ce and Co2.", "The spins lie in the plane at right angles to c. Along c they cost 0.157 meV per magnetic atom more, so K = −0.94 MJ/m³, to within about 0.02 from the k-points and how they are summed.", "In meV per magnetic atom, the energy along a less that along c is made of −0.153 from spin–orbit coupling in second variation with smearing, +0.003 from removing the smearing and −0.007 from the dipolar fields between the atoms (without a sample's shape). Half the change in each element's spin–orbit energy is Ce −0.109, Co −0.050, B +0.000. That splits what two elements cause together equally between them, and would add up to the first part if second order were exact.", "Orbital moments are means over a site's atoms, projected on orthogonalised (Löwdin) atomic orbitals, in second variation, and positive where parallel to the atom's spin.", "As a magnet it has no easy axis, and so no magnetic hardness.", "The dipolar part is summed over the spin density of the run without spin–orbit coupling. It leaves out each atom's field on itself, taking an atom to be all the points that lie nearest to it.", "In its projected form, r²SCAN sees the spin density only along the direction that is being tested, so a tilt of the spins away from that direction has no exchange field. Symmetry lets the spins cant when they lie along some of these directions. The projected form leaves out the energy of that canting, which can exceed the whole anisotropy, and reverse its sign.", "The finest k-mesh has 1,664 points. The directions' energies are summed on it by tetrahedra, which have no smearing but converge more slowly with the k-mesh. The density, the spin and orbital moments and the elements' shares have a Gaussian smearing of 0.1 eV. The PAW data and the cutoff, of 561 eV, are the defaults of the DFT code."]}, "run_times": {"this_property": ["r²SCAN single point (19 atoms, 208 k-points, spin-polarised): 46 s on 4 vCPUs (Intel Xeon).", "NumPy and SciPy, dipolar sum over the spin density: 12 s on 4 vCPUs (Intel Xeon).", "r²SCAN single point with force-theorem magnetic anisotropy, continued from the converged state (19 atoms, 208 k-points, 1,664-point k-mesh for the non-self-consistent bands, spin-polarised): 8.4 min on 4 vCPUs (Intel Xeon).", "Together these used 38 vCPU-minutes."]}}